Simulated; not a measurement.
{"material": "amorphous Sr₀.₉Ta₀.₁O₁.₁₅ on 4H-SiC", "family": "amorphous insulators on GaN and silicon carbide", "design": {"channel": "4H-SiC", "host": "Sr", "guest": "Ta", "share": 0.1, "nitrogen": 0}, "what": "one periodic stack of amorphous Sr₀.₉Ta₀.₁O₁.₁₅ and 4H-SiC(0001), with two interfaces", "formula": "Sr39Ta4C120H24O61Si120", "method": "Quenched from the melt with the learned potential PET-MAD, and partly relaxed in r²SCAN with the channel's inner planes held. The barriers use this stack's line-up, HSE06 edges for the channel, and dielectric-dependent PBE0 edges for the vibrating glass. The channel is two mirrored halves, whose backs are capped with hydrogen and face each other across a gap.", "check_against_measurements": {"summary": "Barriers for holes were compared with 18 photoemission values from three groups, mostly of simple oxides on GaN. A change of insulator within one group's values was 0.63 eV off, against 1.03 eV for predicting no change, but among the metal oxides alone it was hardly better than predicting no change. Barriers for electrons failed the same check (1.6 eV off, no better than no change), and oxynitrides, the interface's own dipole and the other properties are unchecked.", "properties": {"barrier for holes": {"bar": "missed, with an error in a change of 0.63 eV, where 0.5 was allowed and predicting no change gives 1.03", "least_change_taken_as_resolved": "0.65 eV"}}, "failed": {"barrier for electrons": "an error in a change of 1.63 eV, against a bar of 0.50 and 1.60 for predicting no change"}}, "known_limit": "Against 12 measured cases on GaN and SiC, ten of this method's conduction edges were within about 0.8 eV, as often high as low. MgO's was about 3 eV too low, and that of an oxide of Al and Ti 1.5 eV too high. So a change in the barrier for electrons between insulators was no better than predicting none.", "caveats": ["By our own rule, a cell is partly crystallised if its cations' strongest Bragg peak is over half a perfect crystal's. Glassy ones have 0.15 to 0.4 of it, and some lie between.", "The hybrid's gaps of these glasses can miss those of real films by about 2 eV either way. Silica's is 9.9 eV against a measured 8.9 (Afanas'ev and Stesmans, 2000), and MgO's barriers on GaN are 2.3 eV for holes and 0.1 for electrons, against a measured 1.2 and 2.8 (Supardan and colleagues, 2019)."], "quench_ps": 13.8, "partly_crystallised": false, "strongest_bragg_peak_of_the_cations": 0.313, "barriers_ev": {"electrons": 0.382, "holes": 0.871}, "r2scan_gap_at_one_k_point_ev": 0.931, "largest_force_left_ev_angstrom": 0.087, "structure_from_learned_potential": {"lattice_angstrom": [[9.228, 5.328, 0.0], [-9.228, 5.328, 0.0], [0.0, 0.0, 50.095]], "sites_fractional": [["Si", 0.003, 0.5031, 0.5486], ["Si", 0.1657, 0.8357, 0.5497], ["Si", 0.0024, 0.0009, 0.5479], ["Si", 0.1689, 0.3335, 0.5501], ["Si", 0.3322, 0.6668, 0.5495], ["Si", 0.3377, 0.17, 0.5493], ["Si", 0.4993, 0.5062, 0.5481], ["Si", 0.6658, 0.8361, 0.5387], ["Si", 0.5, 0.003, 0.5489], ["Si", 0.6688, 0.3366, 0.5395], ["Si", 0.8321, 0.67, 0.5483], ["Si", 0.8362, 0.1696, 0.5504], ["C", 0.1682, 0.6699, 0.5356], ["C", 0.3344, 0.0019, 0.5357], ["C", 0.1695, 0.1683, 0.5356], ["C", 0.3323, 0.5013, 0.5353], ["C", 0.4979, 0.8355, 0.5348], ["C", 0.5018, 0.3386, 0.5347], ["C", 0.6667, 0.6686, 0.5339], ["C", 0.8347, 0.0041, 0.5349], ["C", 0.6688, 0.1678, 0.5354], ["C", 0.8358, 0.5047, 0.5346], ["C", 0.9992, 0.8333, 0.535], ["C", 0.0007, 0.3334, 0.5362], ["Si", 0.1671, 0.667, 0.4978], ["Si", 0.3326, 0.9999, 0.4978], ["Si", 0.1674, 0.1669, 0.4977], ["Si", 0.332, 0.4997, 0.4976], ["Si", 0.4978, 0.8331, 0.4964], ["Si", 0.4988, 0.3337, 0.4964], ["Si", 0.6667, 0.6664, 0.496], ["Si", 0.835, 0.002, 0.4964], ["Si", 0.6672, 0.1663, 0.4967], ["Si", 0.835, 0.5018, 0.4963], ["Si", 0.0007, 0.8335, 0.4974], ["Si", 0.0008, 0.3334, 0.498], ["C", 0.1667, 0.5, 0.4843], ["C", 0.3333, 0.8333, 0.4843], ["C", 0.1667, 1.0, 0.4843], ["C", 0.3333, 0.3333, 0.4843], ["C", 0.5, 0.6667, 0.4843], ["C", 0.5, 0.1667, 0.4843], ["C", 0.6667, 0.5, 0.4843], ["C", 0.8333, 0.8333, 0.4843], ["C", 0.6667, 1.0, 0.4843], ["C", 0.8333, 0.3333, 0.4843], ["C", 0.0, 0.6667, 0.4843], ["C", 0.0, 0.1667, 0.4843], ["Si", 0.1667, 0.5, 0.4465], ["Si", 0.3333, 0.8333, 0.4465], ["Si", 0.1667, 1.0, 0.4465], ["Si", 0.3333, 0.3333, 0.4465], ["Si", 0.5, 0.6667, 0.4465], ["Si", 0.5, 0.1667, 0.4465], ["Si", 0.6667, 0.5, 0.4465], ["Si", 0.8333, 0.8333, 0.4465], ["Si", 0.6667, 1.0, 0.4465], ["Si", 0.8333, 0.3333, 0.4465], ["Si", 0.0, 0.6667, 0.4465], ["Si", 0.0, 0.1667, 0.4465], ["C", 0.1667, 0.6667, 0.4339], ["C", 0.3333, 0.0, 0.4339], ["C", 0.1667, 0.1667, 0.4339], ["C", 0.3333, 0.5, 0.4339], ["C", 0.5, 0.8333, 0.4339], ["C", 0.5, 0.3333, 0.4339], ["C", 0.6667, 0.6667, 0.4339], ["C", 0.8333, 0.0, 0.4339], ["C", 0.6667, 0.1667, 0.4339], ["C", 0.8333, 0.5, 0.4339], ["C", 0.0, 0.8333, 0.4339], ["C", 0.0, 0.3333, 0.4339], ["Si", 0.1667, 0.6667, 0.3963], ["Si", 0.3333, 0.0, 0.3963], ["Si", 0.1667, 0.1667, 0.3963], ["Si", 0.3333, 0.5, 0.3963], ["Si", 0.5, 0.8333, 0.3963], ["Si", 0.5, 0.3333, 0.3963], ["Si", 0.6667, 0.6667, 0.3963], ["Si", 0.8333, 0.0, 0.3963], ["Si", 0.6667, 0.1667, 0.3963], ["Si", 0.8333, 0.5, 0.3963], ["Si", 0.0, 0.8333, 0.3963], ["Si", 0.0, 0.3333, 0.3963], ["C", 1.0, 0.5, 0.3838], ["C", 0.1667, 0.8333, 0.3838], ["C", 0.0, 0.0, 0.3838], ["C", 0.1667, 0.3333, 0.3838], ["C", 0.3333, 0.6667, 0.3838], ["C", 0.3333, 0.1667, 0.3838], ["C", 0.5, 0.5, 0.3838], ["C", 0.6667, 0.8333, 0.3838], ["C", 0.5, 1.0, 0.3838], ["C", 0.6667, 0.3333, 0.3838], ["C", 0.8333, 0.6667, 0.3838], ["C", 0.8333, 0.1667, 0.3838], ["Si", 1.0, 0.5, 0.346], ["Si", 0.1667, 0.8333, 0.346], ["Si", 0.0, 0.0, 0.346], ["Si", 0.1667, 0.3333, 0.346], ["Si", 0.3333, 0.6667, 0.346], ["Si", 0.3333, 0.1667, 0.346], ["Si", 0.5, 0.5, 0.346], ["Si", 0.6667, 0.8333, 0.346], ["Si", 0.5, 1.0, 0.346], ["Si", 0.6667, 0.3333, 0.346], ["Si", 0.8333, 0.6667, 0.346], ["Si", 0.8333, 0.1667, 0.346], ["C", 0.1667, 0.6667, 0.3334], ["C", 0.3333, 0.0, 0.3334], ["C", 0.1667, 0.1667, 0.3334], ["C", 0.3333, 0.5, 0.3334], ["C", 0.5, 0.8333, 0.3334], ["C", 0.5, 0.3333, 0.3334], ["C", 0.6667, 0.6667, 0.3334], ["C", 0.8333, 0.0, 0.3334], ["C", 0.6667, 0.1667, 0.3334], ["C", 0.8333, 0.5, 0.3334], ["C", 0.0, 0.8333, 0.3334], ["C", 0.0, 0.3333, 0.3334], ["H", 0.1667, 0.6667, 0.3121], ["H", 0.3333, 0.0, 0.3121], ["H", 0.1667, 0.1667, 0.3121], ["H", 0.3333, 0.5, 0.3121], ["H", 0.5, 0.8333, 0.3121], ["H", 0.5, 0.3333, 0.3121], ["H", 0.6667, 0.6667, 0.3121], ["H", 0.8333, 0.0, 0.3121], ["H", 0.6667, 0.1667, 0.3121], ["H", 0.8333, 0.5, 0.3121], ["H", 0.0, 0.8333, 0.3121], ["H", 0.0, 0.3333, 0.3121], ["Si", 0.9986, 0.4965, 0.9982], ["Si", 0.1644, 0.8335, 0.0005], ["Si", 0.0033, 0.9984, 0.9976], ["Si", 0.1679, 0.3343, 0.9977], ["Si", 0.3313, 0.6644, 0.0067], ["Si", 0.3334, 0.168, 0.9985], ["Si", 0.5068, 0.5091, 0.9985], ["Si", 0.6662, 0.8369, 0.998], ["Si", 0.4987, 0.0018, 0.0082], ["Si", 0.6651, 0.3375, 0.9981], ["Si", 0.8336, 0.6667, 0.9994], ["Si", 0.8352, 0.1654, 0.9984], ["C", 0.1648, 0.6661, 0.0126], ["C", 0.3316, 0.0012, 0.0132], ["C", 0.1674, 0.1674, 0.0114], ["C", 0.3344, 0.4996, 0.0126], ["C", 0.4989, 0.8335, 0.0133], ["C", 0.499, 0.3356, 0.0116], ["C", 0.6691, 0.6726, 0.0125], ["C", 0.8353, 0.9997, 0.0113], ["C", 0.6673, 0.1682, 0.0121], ["C", 0.8338, 0.4988, 0.0121], ["C", 0.0007, 0.8337, 0.0128], ["C", 0.001, 0.3327, 0.0118], ["Si", 0.1648, 0.6658, 0.0508], ["Si", 0.3322, 0.001, 0.0512], ["Si", 0.1662, 0.1669, 0.0493], ["Si", 0.3332, 0.4987, 0.0506], ["Si", 0.5007, 0.8329, 0.0517], ["Si", 0.5001, 0.3345, 0.0494], ["Si", 0.6679, 0.668, 0.0497], ["Si", 0.8349, 0.9997, 0.0493], ["Si", 0.6679, 0.1683, 0.0506], ["Si", 0.8329, 0.4995, 0.0496], ["Si", 0.9993, 0.8336, 0.05], ["Si", 0.0, 0.3326, 0.0495], ["C", 0.1667, 0.5, 0.0627], ["C", 0.3333, 0.8333, 0.0627], ["C", 0.1667, 1.0, 0.0627], ["C", 0.3333, 0.3333, 0.0627], ["C", 0.5, 0.6667, 0.0627], ["C", 0.5, 0.1667, 0.0627], ["C", 0.6667, 0.5, 0.0627], ["C", 0.8333, 0.8333, 0.0627], ["C", 0.6667, 1.0, 0.0627], ["C", 0.8333, 0.3333, 0.0627], ["C", 0.0, 0.6667, 0.0627], ["C", 0.0, 0.1667, 0.0627], ["Si", 0.1667, 0.5, 0.1005], ["Si", 0.3333, 0.8333, 0.1005], ["Si", 0.1667, 1.0, 0.1005], ["Si", 0.3333, 0.3333, 0.1005], ["Si", 0.5, 0.6667, 0.1005], ["Si", 0.5, 0.1667, 0.1005], ["Si", 0.6667, 0.5, 0.1005], ["Si", 0.8333, 0.8333, 0.1005], ["Si", 0.6667, 1.0, 0.1005], ["Si", 0.8333, 0.3333, 0.1005], ["Si", 0.0, 0.6667, 0.1005], ["Si", 0.0, 0.1667, 0.1005], ["C", 0.1667, 0.6667, 0.1131], ["C", 0.3333, 0.0, 0.1131], ["C", 0.1667, 0.1667, 0.1131], ["C", 0.3333, 0.5, 0.1131], ["C", 0.5, 0.8333, 0.1131], ["C", 0.5, 0.3333, 0.1131], ["C", 0.6667, 0.6667, 0.1131], ["C", 0.8333, 0.0, 0.1131], ["C", 0.6667, 0.1667, 0.1131], ["C", 0.8333, 0.5, 0.1131], ["C", 0.0, 0.8333, 0.1131], ["C", 0.0, 0.3333, 0.1131], ["Si", 0.1667, 0.6667, 0.1508], ["Si", 0.3333, 0.0, 0.1508], ["Si", 0.1667, 0.1667, 0.1508], ["Si", 0.3333, 0.5, 0.1508], ["Si", 0.5, 0.8333, 0.1508], ["Si", 0.5, 0.3333, 0.1508], ["Si", 0.6667, 0.6667, 0.1508], ["Si", 0.8333, 0.0, 0.1508], ["Si", 0.6667, 0.1667, 0.1508], ["Si", 0.8333, 0.5, 0.1508], ["Si", 0.0, 0.8333, 0.1508], ["Si", 0.0, 0.3333, 0.1508], ["C", 1.0, 0.5, 0.1632], ["C", 0.1667, 0.8333, 0.1632], ["C", 0.0, 0.0, 0.1632], ["C", 0.1667, 0.3333, 0.1632], ["C", 0.3333, 0.6667, 0.1632], ["C", 0.3333, 0.1667, 0.1632], ["C", 0.5, 0.5, 0.1632], ["C", 0.6667, 0.8333, 0.1632], ["C", 0.5, 1.0, 0.1632], ["C", 0.6667, 0.3333, 0.1632], ["C", 0.8333, 0.6667, 0.1632], ["C", 0.8333, 0.1667, 0.1632], ["Si", 1.0, 0.5, 0.201], ["Si", 0.1667, 0.8333, 0.201], ["Si", 0.0, 0.0, 0.201], ["Si", 0.1667, 0.3333, 0.201], ["Si", 0.3333, 0.6667, 0.201], ["Si", 0.3333, 0.1667, 0.201], ["Si", 0.5, 0.5, 0.201], ["Si", 0.6667, 0.8333, 0.201], ["Si", 0.5, 1.0, 0.201], ["Si", 0.6667, 0.3333, 0.201], ["Si", 0.8333, 0.6667, 0.201], ["Si", 0.8333, 0.1667, 0.201], ["C", 0.1667, 0.6667, 0.2136], ["C", 0.3333, 0.0, 0.2136], ["C", 0.1667, 0.1667, 0.2136], ["C", 0.3333, 0.5, 0.2136], ["C", 0.5, 0.8333, 0.2136], ["C", 0.5, 0.3333, 0.2136], ["C", 0.6667, 0.6667, 0.2136], ["C", 0.8333, 0.0, 0.2136], ["C", 0.6667, 0.1667, 0.2136], ["C", 0.8333, 0.5, 0.2136], ["C", 0.0, 0.8333, 0.2136], ["C", 0.0, 0.3333, 0.2136], ["H", 0.1667, 0.6667, 0.235], ["H", 0.3333, 0.0, 0.235], ["H", 0.1667, 0.1667, 0.235], ["H", 0.3333, 0.5, 0.235], ["H", 0.5, 0.8333, 0.235], ["H", 0.5, 0.3333, 0.235], ["H", 0.6667, 0.6667, 0.235], ["H", 0.8333, 0.0, 0.235], ["H", 0.6667, 0.1667, 0.235], ["H", 0.8333, 0.5, 0.235], ["H", 0.0, 0.8333, 0.235], ["H", 0.0, 0.3333, 0.235], ["Ta", 0.7512, 0.271, 0.7238], ["Ta", 0.1727, 0.9782, 0.938], ["O", 0.3261, 0.955, 0.9242], ["Sr", 0.0128, 0.366, 0.6137], ["O", 0.5955, 0.5949, 0.8412], ["O", 0.1374, 0.6113, 0.6403], ["O", 0.9312, 0.882, 0.6374], ["O", 0.3279, 0.1453, 0.9663], ["O", 0.7929, 0.3747, 0.6279], ["O", 0.2477, 0.9506, 0.7643], ["Sr", 0.7816, 0.9888, 0.7116], ["Sr", 0.8369, 0.6797, 0.7315], ["O", 0.6293, 0.7298, 0.7212], ["O", 0.173, 0.3334, 0.5824], ["Sr", 0.6575, 0.1203, 0.6182], ["O", 0.2944, 0.2713, 0.7113], ["Sr", 0.5292, 0.0543, 0.6766], ["Sr", 0.4231, 0.312, 0.6682], ["O", 0.5119, 0.5202, 0.5798], ["O", 0.8184, 0.2171, 0.6895], ["O", 0.6011, 0.0407, 0.7296], ["O", 0.1981, 0.3065, 0.6473], ["Sr", 0.7801, 0.1622, 0.7827], ["O", 0.9924, 0.5077, 0.5802], ["Sr", 0.5903, 0.3823, 0.6059], ["Sr", 0.0503, 0.7193, 0.8763], ["O", 0.3571, 0.3259, 0.7747], ["O", 0.1642, 0.6125, 0.838], ["O", 0.241, 0.3071, 0.8464], ["Sr", 0.9712, 0.665, 0.6132], ["O", 0.2983, 0.8873, 0.6945], ["O", 0.7637, 0.2611, 0.914], ["Sr", 0.2225, 0.8182, 0.8052], ["O", 0.1897, 0.1299, 0.9156], ["O", 0.6591, 0.3298, 0.9663], ["Sr", 0.0851, 0.9073, 0.6819], ["O", 0.4349, 0.1298, 0.6391], ["O", 0.8232, 0.1642, 0.9668], ["Sr", 0.4122, 0.1676, 0.7376], ["O", 0.993, 0.6035, 0.7949], ["Sr", 0.239, 0.6928, 0.9411], ["O", 0.8635, 0.9846, 0.7937], ["Sr", 0.3591, 0.5168, 0.6143], ["O", 0.8331, 0.6636, 0.9678], ["Sr", 0.99, 0.2987, 0.9331], ["Sr", 0.8562, 0.7332, 0.8174], ["Sr", 0.7732, 0.8494, 0.6021], ["O", 0.0401, 0.361, 0.799], ["O", 0.8875, 0.4725, 0.7243], ["Sr", 0.2691, 0.1316, 0.8684], ["O", 0.5106, 0.5277, 0.9672], ["O", 0.8739, 0.545, 0.8475], ["Sr", 0.5935, 0.1087, 0.9432], ["O", 0.6609, 0.2769, 0.7577], ["O", 0.1774, 0.8406, 0.9686], ["Sr", 0.102, 0.299, 0.693], ["O", 0.8113, 0.6624, 0.5802], ["O", 0.1604, 0.84, 0.5819], ["O", 0.8282, 0.1569, 0.5826], ["O", 0.5124, 0.0042, 0.5807], ["Sr", 0.3213, 0.4779, 0.8069], ["Sr", 0.0079, 0.1593, 0.8291], ["Sr", 0.3081, 0.6874, 0.6748], ["O", 0.7316, 0.6102, 0.8981], ["Sr", 0.7387, 0.298, 0.8685], ["O", 0.7625, 0.3104, 0.8165], ["Ta", 0.9679, 0.4664, 0.8231], ["O", 0.017, 0.5064, 0.9663], ["Sr", 0.3358, 0.8474, 0.6123], ["O", 0.0217, 0.8199, 0.9207], ["Sr", 0.8424, 0.507, 0.9334], ["Sr", 0.6033, 0.3906, 0.7932], ["O", 0.9881, 0.9961, 0.5797], ["O", 0.5571, 0.5231, 0.6405], ["Sr", 0.4094, 0.5, 0.7356], ["O", 0.9041, 0.2317, 0.7412], ["Sr", 0.1682, 0.1103, 0.6128], ["O", 0.876, 0.6794, 0.6847], ["O", 0.3449, 0.678, 0.5814], ["Sr", 0.3776, 0.3539, 0.9366], ["Sr", 0.3556, 0.831, 0.7376], ["O", 0.0157, 0.9882, 0.9652], ["O", 0.7073, 0.6282, 0.7779], ["Sr", 0.1988, 0.4773, 0.8722], ["Sr", 0.099, 0.0814, 0.7604], ["O", 0.0892, 0.5482, 0.9082], ["O", 0.4258, 0.5222, 0.8963], ["O", 0.1821, 0.3462, 0.9657], ["Sr", 0.8761, 0.4707, 0.6717], ["O", 0.642, 0.849, 0.9668], ["O", 0.2282, 0.5408, 0.715], ["O", 0.3703, 0.6799, 0.7754], ["O", 0.9631, 0.3281, 0.8528], ["Sr", 0.7047, 0.7279, 0.6655], ["Sr", 0.6396, 0.7951, 0.7701], ["Ta", 0.5698, 0.5174, 0.8756], ["O", 0.5478, 0.8708, 0.6466], ["O", 0.9783, 0.9546, 0.7217], ["O", 0.3621, 0.19, 0.5809], ["Sr", 0.7831, 0.7922, 0.9368], ["Sr", 0.0722, 0.4907, 0.7549], ["O", 0.5224, 0.3233, 0.8755], ["O", 0.606, 0.2847, 0.7016], ["O", 0.1101, 0.9102, 0.8419]]}, "structure_after_r2scan": {"lattice_angstrom": [[9.228, 5.328, 0.0], [-9.228, 5.328, 0.0], [0.0, 0.0, 50.095]], "sites_fractional": [["Si", 0.0009, 0.4971, 0.5482], ["Si", 0.1633, 0.8311, 0.5497], ["Si", 0.9999, 0.9973, 0.5475], ["Si", 0.1661, 0.3296, 0.5489], ["Si", 0.333, 0.6641, 0.5487], ["Si", 0.3326, 0.1648, 0.5488], ["Si", 0.4992, 0.5016, 0.5486], ["Si", 0.6644, 0.8335, 0.5385], ["Si", 0.4976, 0.0004, 0.5492], ["Si", 0.6676, 0.3338, 0.5396], ["Si", 0.8334, 0.6663, 0.5477], ["Si", 0.8329, 0.1646, 0.5497], ["C", 0.1669, 0.666, 0.5356], ["C", 0.332, 0.9981, 0.5357], ["C", 0.1666, 0.1646, 0.535], ["C", 0.3328, 0.4982, 0.5352], ["C", 0.4975, 0.8343, 0.5346], ["C", 0.4998, 0.3343, 0.5349], ["C", 0.6659, 0.666, 0.5343], ["C", 0.8331, 0.0007, 0.5343], ["C", 0.6665, 0.165, 0.5354], ["C", 0.8348, 0.5009, 0.5342], ["C", 0.999, 0.8309, 0.5347], ["C", 0.9985, 0.3293, 0.5355], ["Si", 0.1668, 0.6662, 0.4979], ["Si", 0.3321, 0.999, 0.4979], ["Si", 0.1668, 0.1658, 0.4976], ["Si", 0.3323, 0.4992, 0.4977], ["Si", 0.4979, 0.8331, 0.4964], ["Si", 0.4986, 0.3331, 0.4966], ["Si", 0.6665, 0.6661, 0.4962], ["Si", 0.8347, 0.0013, 0.4963], ["Si", 0.6667, 0.166, 0.4967], ["Si", 0.8349, 0.5011, 0.4963], ["Si", 0.0008, 0.8331, 0.4974], ["Si", 0.0002, 0.3326, 0.4978], ["C", 0.1667, 0.5, 0.4843], ["C", 0.3333, 0.8333, 0.4843], ["C", 0.1667, 1.0, 0.4843], ["C", 0.3333, 0.3333, 0.4843], ["C", 0.5, 0.6667, 0.4843], ["C", 0.5, 0.1667, 0.4843], ["C", 0.6667, 0.5, 0.4843], ["C", 0.8333, 0.8333, 0.4843], ["C", 0.6667, 1.0, 0.4843], ["C", 0.8333, 0.3333, 0.4843], ["C", 0.0, 0.6667, 0.4843], ["C", 0.0, 0.1667, 0.4843], ["Si", 0.1667, 0.5, 0.4465], ["Si", 0.3333, 0.8333, 0.4465], ["Si", 0.1667, 1.0, 0.4465], ["Si", 0.3333, 0.3333, 0.4465], ["Si", 0.5, 0.6667, 0.4465], ["Si", 0.5, 0.1667, 0.4465], ["Si", 0.6667, 0.5, 0.4465], ["Si", 0.8333, 0.8333, 0.4465], ["Si", 0.6667, 1.0, 0.4465], ["Si", 0.8333, 0.3333, 0.4465], ["Si", 0.0, 0.6667, 0.4465], ["Si", 0.0, 0.1667, 0.4465], ["C", 0.1667, 0.6667, 0.4339], ["C", 0.3333, 0.0, 0.4339], ["C", 0.1667, 0.1667, 0.4339], ["C", 0.3333, 0.5, 0.4339], ["C", 0.5, 0.8333, 0.4339], ["C", 0.5, 0.3333, 0.4339], ["C", 0.6667, 0.6667, 0.4339], ["C", 0.8333, 0.0, 0.4339], ["C", 0.6667, 0.1667, 0.4339], ["C", 0.8333, 0.5, 0.4339], ["C", 0.0, 0.8333, 0.4339], ["C", 0.0, 0.3333, 0.4339], ["Si", 0.1667, 0.6667, 0.3963], ["Si", 0.3333, 0.0, 0.3963], ["Si", 0.1667, 0.1667, 0.3963], ["Si", 0.3333, 0.5, 0.3963], ["Si", 0.5, 0.8333, 0.3963], ["Si", 0.5, 0.3333, 0.3963], ["Si", 0.6667, 0.6667, 0.3963], ["Si", 0.8333, 0.0, 0.3963], ["Si", 0.6667, 0.1667, 0.3963], ["Si", 0.8333, 0.5, 0.3963], ["Si", 0.0, 0.8333, 0.3963], ["Si", 0.0, 0.3333, 0.3963], ["C", 1.0, 0.5, 0.3838], ["C", 0.1667, 0.8333, 0.3838], ["C", 0.0, 0.0, 0.3838], ["C", 0.1667, 0.3333, 0.3838], ["C", 0.3333, 0.6667, 0.3838], ["C", 0.3333, 0.1667, 0.3838], ["C", 0.5, 0.5, 0.3838], ["C", 0.6667, 0.8333, 0.3838], ["C", 0.5, 1.0, 0.3838], ["C", 0.6667, 0.3333, 0.3838], ["C", 0.8333, 0.6667, 0.3838], ["C", 0.8333, 0.1667, 0.3838], ["Si", 1.0, 0.5, 0.346], ["Si", 0.1667, 0.8333, 0.346], ["Si", 0.0, 0.0, 0.346], ["Si", 0.1667, 0.3333, 0.346], ["Si", 0.3333, 0.6667, 0.346], ["Si", 0.3333, 0.1667, 0.346], ["Si", 0.5, 0.5, 0.346], ["Si", 0.6667, 0.8333, 0.346], ["Si", 0.5, 1.0, 0.346], ["Si", 0.6667, 0.3333, 0.346], ["Si", 0.8333, 0.6667, 0.346], ["Si", 0.8333, 0.1667, 0.346], ["C", 0.1667, 0.6667, 0.3334], ["C", 0.3333, 0.0, 0.3334], ["C", 0.1667, 0.1667, 0.3334], ["C", 0.3333, 0.5, 0.3334], ["C", 0.5, 0.8333, 0.3334], ["C", 0.5, 0.3333, 0.3334], ["C", 0.6667, 0.6667, 0.3334], ["C", 0.8333, 0.0, 0.3334], ["C", 0.6667, 0.1667, 0.3334], ["C", 0.8333, 0.5, 0.3334], ["C", 0.0, 0.8333, 0.3334], ["C", 0.0, 0.3333, 0.3334], ["H", 0.1667, 0.6667, 0.3121], ["H", 0.3333, 0.0, 0.3121], ["H", 0.1667, 0.1667, 0.3121], ["H", 0.3333, 0.5, 0.3121], ["H", 0.5, 0.8333, 0.3121], ["H", 0.5, 0.3333, 0.3121], ["H", 0.6667, 0.6667, 0.3121], ["H", 0.8333, 0.0, 0.3121], ["H", 0.6667, 0.1667, 0.3121], ["H", 0.8333, 0.5, 0.3121], ["H", 0.0, 0.8333, 0.3121], ["H", 0.0, 0.3333, 0.3121], ["Si", 0.9972, 0.4954, 0.9979], ["Si", 0.1641, 0.8337, 0.0002], ["Si", 0.0018, 0.9976, 0.9976], ["Si", 0.1668, 0.3337, 0.9976], ["Si", 0.3308, 0.6634, 0.0078], ["Si", 0.3322, 0.168, 0.9984], ["Si", 0.5064, 0.5078, 0.9982], ["Si", 0.6654, 0.8359, 0.998], ["Si", 0.4979, 0.0013, 0.0084], ["Si", 0.6635, 0.3351, 0.9981], ["Si", 0.8327, 0.6653, 0.999], ["Si", 0.8346, 0.1642, 0.9985], ["C", 0.1641, 0.6655, 0.0121], ["C", 0.3311, 0.0011, 0.0129], ["C", 0.1661, 0.1668, 0.0112], ["C", 0.3341, 0.4989, 0.0123], ["C", 0.4983, 0.8329, 0.0133], ["C", 0.4982, 0.3349, 0.0114], ["C", 0.6684, 0.6714, 0.0122], ["C", 0.8344, 0.9987, 0.0113], ["C", 0.667, 0.1673, 0.0122], ["C", 0.8327, 0.4978, 0.0117], ["C", 0.9997, 0.8326, 0.0125], ["C", 0.0002, 0.3324, 0.0116], ["Si", 0.1646, 0.6655, 0.0508], ["Si", 0.3322, 0.0011, 0.0511], ["Si", 0.1659, 0.1668, 0.0491], ["Si", 0.3331, 0.4984, 0.0506], ["Si", 0.5007, 0.8329, 0.0519], ["Si", 0.4999, 0.3344, 0.0492], ["Si", 0.6681, 0.6678, 0.0495], ["Si", 0.835, 0.9993, 0.0492], ["Si", 0.6675, 0.168, 0.0506], ["Si", 0.8326, 0.4992, 0.0493], ["Si", 0.9991, 0.8333, 0.0497], ["Si", 0.9998, 0.3323, 0.0493], ["C", 0.1667, 0.5, 0.0627], ["C", 0.3333, 0.8333, 0.0627], ["C", 0.1667, 1.0, 0.0627], ["C", 0.3333, 0.3333, 0.0627], ["C", 0.5, 0.6667, 0.0627], ["C", 0.5, 0.1667, 0.0627], ["C", 0.6667, 0.5, 0.0627], ["C", 0.8333, 0.8333, 0.0627], ["C", 0.6667, 1.0, 0.0627], ["C", 0.8333, 0.3333, 0.0627], ["C", 0.0, 0.6667, 0.0627], ["C", 0.0, 0.1667, 0.0627], ["Si", 0.1667, 0.5, 0.1005], ["Si", 0.3333, 0.8333, 0.1005], ["Si", 0.1667, 1.0, 0.1005], ["Si", 0.3333, 0.3333, 0.1005], ["Si", 0.5, 0.6667, 0.1005], ["Si", 0.5, 0.1667, 0.1005], ["Si", 0.6667, 0.5, 0.1005], ["Si", 0.8333, 0.8333, 0.1005], ["Si", 0.6667, 1.0, 0.1005], ["Si", 0.8333, 0.3333, 0.1005], ["Si", 0.0, 0.6667, 0.1005], ["Si", 0.0, 0.1667, 0.1005], ["C", 0.1667, 0.6667, 0.1131], ["C", 0.3333, 0.0, 0.1131], ["C", 0.1667, 0.1667, 0.1131], ["C", 0.3333, 0.5, 0.1131], ["C", 0.5, 0.8333, 0.1131], ["C", 0.5, 0.3333, 0.1131], ["C", 0.6667, 0.6667, 0.1131], ["C", 0.8333, 0.0, 0.1131], ["C", 0.6667, 0.1667, 0.1131], ["C", 0.8333, 0.5, 0.1131], ["C", 0.0, 0.8333, 0.1131], ["C", 0.0, 0.3333, 0.1131], ["Si", 0.1667, 0.6667, 0.1508], ["Si", 0.3333, 0.0, 0.1508], ["Si", 0.1667, 0.1667, 0.1508], ["Si", 0.3333, 0.5, 0.1508], ["Si", 0.5, 0.8333, 0.1508], ["Si", 0.5, 0.3333, 0.1508], ["Si", 0.6667, 0.6667, 0.1508], ["Si", 0.8333, 0.0, 0.1508], ["Si", 0.6667, 0.1667, 0.1508], ["Si", 0.8333, 0.5, 0.1508], ["Si", 0.0, 0.8333, 0.1508], ["Si", 0.0, 0.3333, 0.1508], ["C", 1.0, 0.5, 0.1632], ["C", 0.1667, 0.8333, 0.1632], ["C", 0.0, 0.0, 0.1632], ["C", 0.1667, 0.3333, 0.1632], ["C", 0.3333, 0.6667, 0.1632], ["C", 0.3333, 0.1667, 0.1632], ["C", 0.5, 0.5, 0.1632], ["C", 0.6667, 0.8333, 0.1632], ["C", 0.5, 1.0, 0.1632], ["C", 0.6667, 0.3333, 0.1632], ["C", 0.8333, 0.6667, 0.1632], ["C", 0.8333, 0.1667, 0.1632], ["Si", 1.0, 0.5, 0.201], ["Si", 0.1667, 0.8333, 0.201], ["Si", 0.0, 0.0, 0.201], ["Si", 0.1667, 0.3333, 0.201], ["Si", 0.3333, 0.6667, 0.201], ["Si", 0.3333, 0.1667, 0.201], ["Si", 0.5, 0.5, 0.201], ["Si", 0.6667, 0.8333, 0.201], ["Si", 0.5, 1.0, 0.201], ["Si", 0.6667, 0.3333, 0.201], ["Si", 0.8333, 0.6667, 0.201], ["Si", 0.8333, 0.1667, 0.201], ["C", 0.1667, 0.6667, 0.2136], ["C", 0.3333, 0.0, 0.2136], ["C", 0.1667, 0.1667, 0.2136], ["C", 0.3333, 0.5, 0.2136], ["C", 0.5, 0.8333, 0.2136], ["C", 0.5, 0.3333, 0.2136], ["C", 0.6667, 0.6667, 0.2136], ["C", 0.8333, 0.0, 0.2136], ["C", 0.6667, 0.1667, 0.2136], ["C", 0.8333, 0.5, 0.2136], ["C", 0.0, 0.8333, 0.2136], ["C", 0.0, 0.3333, 0.2136], ["H", 0.1667, 0.6667, 0.235], ["H", 0.3333, 0.0, 0.235], ["H", 0.1667, 0.1667, 0.235], ["H", 0.3333, 0.5, 0.235], ["H", 0.5, 0.8333, 0.235], ["H", 0.5, 0.3333, 0.235], ["H", 0.6667, 0.6667, 0.235], ["H", 0.8333, 0.0, 0.235], ["H", 0.6667, 0.1667, 0.235], ["H", 0.8333, 0.5, 0.235], ["H", 0.0, 0.8333, 0.235], ["H", 0.0, 0.3333, 0.235], ["Ta", 0.6872, 0.1992, 0.7244], ["Ta", 0.1712, 0.9809, 0.9381], ["O", 0.3248, 0.9608, 0.9237], ["Sr", 0.0008, 0.3367, 0.6125], ["O", 0.5876, 0.585, 0.8402], ["O", 0.1512, 0.5827, 0.6349], ["O", 0.9131, 0.8333, 0.6356], ["O", 0.3242, 0.1462, 0.966], ["O", 0.7807, 0.3476, 0.6289], ["O", 0.1778, 0.9014, 0.7618], ["Sr", 0.6822, 0.9054, 0.6972], ["Sr", 0.76, 0.6053, 0.7254], ["O", 0.548, 0.6398, 0.7091], ["O", 0.1668, 0.3265, 0.581], ["Sr", 0.6557, 0.0938, 0.6201], ["O", 0.2066, 0.1896, 0.7157], ["Sr", 0.4662, 0.0126, 0.6756], ["Sr", 0.361, 0.2652, 0.6712], ["O", 0.5147, 0.5098, 0.5805], ["O", 0.7484, 0.1595, 0.6883], ["O", 0.5528, 0.9657, 0.7287], ["O", 0.1419, 0.2459, 0.6482], ["Sr", 0.7495, 0.1199, 0.7842], ["O", 0.9867, 0.4915, 0.5797], ["Sr", 0.555, 0.3367, 0.6089], ["Sr", 0.0048, 0.6999, 0.8759], ["O", 0.3637, 0.3221, 0.7746], ["O", 0.1458, 0.5795, 0.8323], ["O", 0.2257, 0.2883, 0.8446], ["Sr", 0.956, 0.629, 0.614], ["O", 0.2441, 0.8165, 0.6903], ["O", 0.7567, 0.2469, 0.9141], ["Sr", 0.165, 0.7856, 0.8044], ["O", 0.1808, 0.1287, 0.9156], ["O", 0.6547, 0.3224, 0.9663], ["Sr", 0.0387, 0.8548, 0.6801], ["O", 0.3903, 0.0973, 0.6385], ["O", 0.822, 0.1611, 0.9668], ["Sr", 0.361, 0.1399, 0.7454], ["O", 0.9468, 0.5566, 0.7925], ["Sr", 0.2204, 0.6911, 0.9385], ["O", 0.8287, 0.9419, 0.7918], ["Sr", 0.3384, 0.4962, 0.6119], ["O", 0.8312, 0.6606, 0.9672], ["Sr", 0.9866, 0.2932, 0.9333], ["Sr", 0.8183, 0.7234, 0.8123], ["Sr", 0.7683, 0.8265, 0.6006], ["O", 0.0077, 0.3222, 0.7967], ["O", 0.8166, 0.405, 0.7235], ["Sr", 0.257, 0.1189, 0.8681], ["O", 0.5105, 0.525, 0.9667], ["O", 0.8556, 0.5144, 0.8463], ["Sr", 0.591, 0.0988, 0.9443], ["O", 0.6101, 0.2066, 0.7599], ["O", 0.1776, 0.8419, 0.9683], ["Sr", 0.0247, 0.2164, 0.6934], ["O", 0.8172, 0.6559, 0.5795], ["O", 0.1545, 0.8303, 0.582], ["O", 0.8188, 0.1449, 0.5818], ["O", 0.5073, 0.0014, 0.5812], ["Sr", 0.2982, 0.4568, 0.8044], ["Sr", 0.9966, 0.1303, 0.827], ["Sr", 0.289, 0.6296, 0.6742], ["O", 0.7291, 0.6048, 0.8965], ["Sr", 0.7227, 0.2729, 0.868], ["O", 0.7354, 0.2728, 0.8169], ["Ta", 0.9424, 0.4314, 0.8216], ["O", 0.0138, 0.5043, 0.9658], ["Sr", 0.3237, 0.8262, 0.6119], ["O", 0.0216, 0.8202, 0.9207], ["Sr", 0.8289, 0.4925, 0.9338], ["Sr", 0.6079, 0.3808, 0.7913], ["O", 0.9806, 0.9899, 0.5792], ["O", 0.4968, 0.4614, 0.6415], ["Sr", 0.3397, 0.4485, 0.734], ["O", 0.8532, 0.1775, 0.7401], ["Sr", 0.1561, 0.0714, 0.6135], ["O", 0.846, 0.6174, 0.6803], ["O", 0.3533, 0.6764, 0.5804], ["Sr", 0.3724, 0.3546, 0.9362], ["Sr", 0.2918, 0.7905, 0.7358], ["O", 0.0119, 0.9873, 0.965], ["O", 0.6861, 0.6143, 0.772], ["Sr", 0.1803, 0.4602, 0.87], ["Sr", 0.0108, 0.0102, 0.7513], ["O", 0.0722, 0.5395, 0.906], ["O", 0.4185, 0.5139, 0.8939], ["O", 0.1817, 0.3476, 0.9655], ["Sr", 0.8819, 0.4269, 0.6744], ["O", 0.6383, 0.8468, 0.9667], ["O", 0.145, 0.4648, 0.7094], ["O", 0.3329, 0.6292, 0.7664], ["O", 0.946, 0.2982, 0.8513], ["Sr", 0.6737, 0.6639, 0.6621], ["Sr", 0.601, 0.7681, 0.7598], ["Ta", 0.5641, 0.5075, 0.8744], ["O", 0.5471, 0.8545, 0.6493], ["O", 0.879, 0.8807, 0.7138], ["O", 0.3476, 0.1797, 0.5805], ["Sr", 0.7831, 0.7926, 0.9372], ["Sr", 0.0135, 0.4376, 0.7522], ["O", 0.5131, 0.3125, 0.8746], ["O", 0.5268, 0.2093, 0.7064], ["O", 0.0807, 0.8925, 0.8407]]}, "definitions": "The barrier for holes is the channel's valence edge less the insulator's, and that for electrons is the insulator's conduction edge less the channel's. By our own rule, the glass's valence edge passes over one filled level for every 20 anions, which in oxides usually puts it 0.2 to 0.7 eV under the highest, and with nitrogen can put it further. Its conduction edge passes over up to as many empty levels that are spread over fewer than ten atoms.", "run_times": ["r²SCAN and HSE06 on the channel's crystal (8 atoms): 8 s on 16 vCPUs (Intel Xeon).", "melt, quench and vibrations of the glass with PET-MAD, 6 runs (96 atoms): 1,428 to 1,767 s each on 4 vCPUs (AMD EPYC).", "r²SCAN relaxation of the glass in the DFT code, 6 runs (96 atoms): 435 to 819 s each on 16 vCPUs (Intel Xeon).", "levels of the glass in the DFT code, once with HSE06 and twice with dielectric-dependent PBE0, 6 runs (96 atoms): 365 to 717 s each on 16 vCPUs (Intel Xeon).", "melt and quench of the insulator on the channel with PET-MAD, 10 runs (272 atoms): 841 to 1,869 s each on 16 vCPUs (AMD EPYC, Intel Xeon).", "r²SCAN relaxation of the stack in the DFT code, 10 runs (368 atoms): 264 to 881 s each on 16 vCPUs (Intel Xeon)."]}